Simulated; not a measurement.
{"material": "K(110) on Ti₅Si₃(10−10) (Mn₅Si₃ structure)", "family": "metal films on silicides and a germanide", "design": {"metal": "K(110)", "substrate": "Ti5Si3(10-10)"}, "interface": "K(110) on Ti₅Si₃(10−10) (Mn₅Si₃ structure)", "metal_structure": "bcc", "model": "A clean film on a clean face, at 0 K. It is strained to a common cell with at least six of its atoms to a layer, and never to a smaller one or a multiple of that, even where the two lattices match, so it usually meets the face at many different sites. The work of adhesion is the work to part them, or twice the metal's surface energy if that is less. The contact angle follows from it by the Young–Dupré equation.", "method": "r²SCAN+rVV10 with PAW at 450 eV, in the DFT code. The learned potential PET-MAD searched for the face's reconstruction and the film's placing, and DFT relaxed the lowest that it found, with the ceramic's lower half held and the film's outer layers rigid. There is no dipole correction. Each material's crystal and surface energy, and an insulator's band edges, were calculated once beforehand, and aren't among this design's timed runs.", "check_against_measurements": {"summary": "No measurement of wetting was found for these crystals, so the values are unchecked. On insulating oxides and halides, the same method's changes were 0.73 J/m² off, against 0.84 for predicting none.", "properties": {}}, "caution": "Some of these results are doubtful; see the notes after them.", "work_of_adhesion_J_per_m2": 0.26, "work_to_part_J_per_m2": 1.09, "work_to_part_before_sides_relax_J_per_m2": 1.13, "work_to_part_by_PET_MAD_J_per_m2": 0.94, "given_back_as_sides_relax_J_per_m2": {"film": 0.03, "ceramic": 0.02}, "contact_angle_degrees": 0, "metal_surface_energy_J_per_m2": 0.13, "ceramic_surface_energy_mean_of_both_faces_J_per_m2": 2.5, "first_layer_above_highest_ceramic_atom_angstrom": 2.52, "first_layer_to_nearest_ceramic_atom": {"K–Si": {"least_angstrom": 3.52, "mean_angstrom": 3.59, "film_atoms": 6, "film_atoms_near_the_least": 6, "near_means_within_angstrom": 0.35}, "K–Ti": {"least_angstrom": 3.46, "mean_angstrom": 3.57, "film_atoms": 6, "film_atoms_near_the_least": 6, "near_means_within_angstrom": 0.35}}, "in_the_top_angstrom_of_a_cell_of_the_bare_face": "2 Si and 4 Ti", "area_angstrom2": 113.7, "film_principal_strains": [-0.0088, -0.038], "angle_as_laid_between_film_shortest_in_plane_bond_and_face_shortest_repeat_degrees": 16.2, "k_mesh": [3, 2, 1], "crystals": ["Ti₅Si₃ is indexed in P63/mcm, with a = 7.432 Å, c = 5.100 Å, as DFT relaxed it. It started from the Crystallography Open Database's entry 1541130, which PET-MAD relaxed first."], "structure_relaxed_by_PET_MAD": {"cell_angstrom": [[-7.432, 5.1, 0.0], [-7.432, -10.201, 0.0], [0.0, 0.0, 36.759]], "elements": ["Si", "Si", "Si", "Si", "Si", "Si", "Ti", "Ti", "Ti", "Ti", "Ti", "Ti", "Ti", "Ti", "Ti", "Ti", "Ti", "Ti", "Si", "Si", "Si", "Ti", "Ti", "Ti", "Ti", "Ti", "Ti", "Si", "Si", "Si", "Ti", "Ti", "Ti", "Ti", "Ti", "Ti", "Ti", "Ti", "Ti", "Ti", "Ti", "Ti", "Si", "Si", "Si", "Si", "Si", "Si", "Si", "Si", "Si", "Si", "Si", "Si", "Ti", "Ti", "Ti", "Ti", "Ti", "Ti", "Ti", "Ti", "Ti", "Ti", "Ti", "Ti", "Si", "Si", "Si", "Ti", "Ti", "Ti", "Ti", "Ti", "Ti", "Si", "Si", "Si", "Ti", "Ti", "Ti", "Ti", "Ti", "Ti", "Ti", "Ti", "Ti", "Ti", "Ti", "Ti", "Si", "Si", "Si", "Si", "Si", "Si", "K", "K", "K", "K", "K", "K", "K", "K", "K", "K", "K", "K", "K", "K", "K", "K", "K", "K", "K", "K", "K", "K", "K", "K"], "positions_angstrom": [[-13.401, -3.827, 5.5], [-5.969, 1.273, 5.5], [-5.969, -3.827, 5.5], [-8.896, -1.276, 5.5], [-8.896, -6.376, 5.5], [-1.464, -1.276, 5.5], [-11.148, -5.102, 5.896], [-3.716, -0.001, 5.896], [-11.148, -0.001, 5.896], [-11.15, -2.551, 5.88], [-3.718, 2.549, 5.88], [-3.718, -2.551, 5.88], [-6.492, -6.379, 6.388], [-6.492, 3.821, 6.388], [-6.492, -1.279, 6.388], [-8.374, -3.824, 6.388], [-8.374, -8.924, 6.388], [-8.374, 1.277, 6.388], [-11.969, -1.28, 8.013], [-11.969, -6.38, 8.013], [-4.537, -1.28, 8.013], [-13.01, -3.828, 8.05], [-5.578, 1.273, 8.05], [-5.578, -3.828, 8.05], [-9.289, -1.273, 8.05], [-9.289, -6.374, 8.05], [-1.857, -1.273, 8.05], [-10.329, -3.822, 8.013], [-2.897, 1.278, 8.013], [-2.897, -3.822, 8.013], [-8.357, -3.824, 9.636], [-8.357, -8.924, 9.636], [-8.357, 1.276, 9.636], [-6.508, -6.376, 9.636], [-6.508, 3.825, 9.636], [-6.508, -1.275, 9.636], [-11.148, -5.1, 10.157], [-3.716, -0.0, 10.157], [-3.716, -5.1, 10.157], [-11.148, -2.55, 10.16], [-3.716, 2.55, 10.16], [-3.716, -2.55, 10.16], [-8.889, -1.275, 10.553], [-8.889, -6.375, 10.553], [-1.457, -1.275, 10.553], [-13.406, -3.825, 10.553], [-5.974, 1.275, 10.553], [-5.974, -3.825, 10.553], [-9.692, -3.823, 11.941], [-2.26, 1.277, 11.94], [-9.691, 1.277, 11.941], [-5.171, -6.373, 11.939], [-12.602, -6.373, 11.938], [-5.17, -1.272, 11.941], [-7.433, -5.1, 12.332], [-0.0, 0.002, 12.331], [-7.432, 0.002, 12.335], [-7.431, -2.549, 12.334], [-7.432, -7.649, 12.336], [-7.431, 2.553, 12.333], [-10.218, -1.276, 12.865], [-10.216, -6.376, 12.866], [-2.783, -1.276, 12.868], [-12.077, -3.824, 12.853], [-4.644, 1.276, 12.853], [-4.644, -3.824, 12.853], [-8.241, -1.274, 14.484], [-8.237, -6.373, 14.488], [-8.232, 3.832, 14.488], [-9.334, -3.826, 14.477], [-1.903, 1.276, 14.474], [-9.332, 1.276, 14.479], [-5.514, -6.378, 14.471], [-12.941, -6.375, 14.468], [-5.516, -1.275, 14.475], [-6.614, -8.932, 14.476], [-6.611, 1.283, 14.475], [-6.613, -3.828, 14.473], [-12.069, -3.821, 16.093], [-4.643, 1.282, 16.101], [-4.639, -3.82, 16.089], [-10.165, -1.27, 16.168], [-10.162, -6.366, 16.17], [-2.739, -1.268, 16.15], [-7.405, -5.095, 16.59], [0.023, 0.007, 16.602], [-7.408, 0.007, 16.574], [-7.398, -2.554, 16.578], [-7.402, -7.658, 16.587], [-7.408, 2.555, 16.594], [-5.169, -6.375, 17.047], [-12.597, -6.363, 17.038], [-5.169, -1.263, 17.058], [-9.647, -3.818, 17.061], [-2.226, 1.291, 17.051], [-9.651, 1.281, 17.063], [-16.71, -6.244, 19.629], [-20.138, -3.693, 19.566], [-23.766, -6.397, 19.66], [-23.852, -11.542, 19.724], [-19.84, -8.972, 19.519], [-27.33, -8.948, 19.577], [-15.214, -4.63, 23.662], [-18.945, -2.107, 23.755], [-20.022, -6.442, 23.572], [-20.923, -10.865, 23.654], [-23.727, -3.894, 23.596], [-24.661, -8.338, 23.699], [-17.44, -5.804, 27.51], [-21.156, -3.254, 27.51], [-22.394, -7.504, 27.51], [-23.633, -11.754, 27.51], [-18.678, -10.054, 27.51], [-27.349, -9.204, 27.51], [-14.962, -4.954, 31.259], [-18.678, -2.404, 31.259], [-19.917, -6.654, 31.259], [-21.156, -10.904, 31.259], [-23.633, -4.104, 31.259], [-24.872, -8.354, 31.259]]}, "structure_relaxed_by_DFT": {"cell_angstrom": [[-7.432, 5.1, 0.0], [-7.432, -10.201, 0.0], [0.0, 0.0, 36.759]], "elements": ["Si", "Si", "Si", "Si", "Si", "Si", "Ti", "Ti", "Ti", "Ti", "Ti", "Ti", "Ti", "Ti", "Ti", "Ti", "Ti", "Ti", "Si", "Si", "Si", "Ti", "Ti", "Ti", "Ti", "Ti", "Ti", "Si", "Si", "Si", "Ti", "Ti", "Ti", "Ti", "Ti", "Ti", "Ti", "Ti", "Ti", "Ti", "Ti", "Ti", "Si", "Si", "Si", "Si", "Si", "Si", "Si", "Si", "Si", "Si", "Si", "Si", "Ti", "Ti", "Ti", "Ti", "Ti", "Ti", "Ti", "Ti", "Ti", "Ti", "Ti", "Ti", "Si", "Si", "Si", "Ti", "Ti", "Ti", "Ti", "Ti", "Ti", "Si", "Si", "Si", "Ti", "Ti", "Ti", "Ti", "Ti", "Ti", "Ti", "Ti", "Ti", "Ti", "Ti", "Ti", "Si", "Si", "Si", "Si", "Si", "Si", "K", "K", "K", "K", "K", "K", "K", "K", "K", "K", "K", "K", "K", "K", "K", "K", "K", "K", "K", "K", "K", "K", "K", "K"], "positions_angstrom": [[-13.401, -3.827, 5.5], [-5.969, 1.273, 5.5], [-5.969, -3.827, 5.5], [-8.896, -1.276, 5.5], [-8.896, -6.376, 5.5], [-1.464, -1.276, 5.5], [-11.148, -5.102, 5.896], [-3.716, -0.001, 5.896], [-11.148, -0.001, 5.896], [-11.15, -2.551, 5.88], [-3.718, 2.549, 5.88], [-3.718, -2.551, 5.88], [-6.492, -6.379, 6.388], [-6.492, 3.821, 6.388], [-6.492, -1.279, 6.388], [-8.374, -3.824, 6.388], [-8.374, -8.924, 6.388], [-8.374, 1.277, 6.388], [-11.969, -1.28, 8.013], [-11.969, -6.38, 8.013], [-4.537, -1.28, 8.013], [-13.01, -3.828, 8.05], [-5.578, 1.273, 8.05], [-5.578, -3.828, 8.05], [-9.289, -1.273, 8.05], [-9.289, -6.374, 8.05], [-1.857, -1.273, 8.05], [-10.329, -3.822, 8.013], [-2.897, 1.278, 8.013], [-2.897, -3.822, 8.013], [-8.357, -3.824, 9.636], [-8.357, -8.924, 9.636], [-8.357, 1.276, 9.636], [-6.508, -6.376, 9.636], [-6.508, 3.825, 9.636], [-6.508, -1.275, 9.636], [-11.148, -5.1, 10.157], [-3.716, -0.0, 10.157], [-3.716, -5.1, 10.157], [-11.148, -2.55, 10.16], [-3.716, 2.55, 10.16], [-3.716, -2.55, 10.16], [-8.889, -1.275, 10.553], [-8.889, -6.375, 10.553], [-1.457, -1.275, 10.553], [-13.406, -3.825, 10.553], [-5.974, 1.275, 10.553], [-5.974, -3.825, 10.553], [-9.693, -3.826, 11.942], [-2.261, 1.274, 11.941], [-9.693, 1.273, 11.942], [-5.169, -6.374, 11.938], [-12.601, -6.374, 11.938], [-5.169, -1.273, 11.941], [-7.432, -5.1, 12.327], [-0.0, 0.0, 12.324], [-7.432, -0.0, 12.329], [-7.432, -2.55, 12.324], [-7.432, -7.65, 12.325], [-7.431, 2.55, 12.324], [-10.222, -1.276, 12.861], [-10.222, -6.376, 12.86], [-2.79, -1.276, 12.858], [-12.072, -3.824, 12.848], [-4.639, 1.276, 12.849], [-4.639, -3.824, 12.849], [-8.242, -1.283, 14.469], [-8.243, -6.378, 14.466], [-8.24, 3.825, 14.463], [-9.311, -3.829, 14.468], [-1.881, 1.274, 14.466], [-9.31, 1.272, 14.467], [-5.542, -6.376, 14.458], [-12.973, -6.374, 14.459], [-5.54, -1.274, 14.466], [-6.614, -8.927, 14.457], [-6.611, 1.28, 14.46], [-6.612, -3.823, 14.459], [-12.073, -3.826, 16.054], [-4.645, 1.275, 16.067], [-4.639, -3.826, 16.058], [-10.178, -1.279, 16.117], [-10.181, -6.377, 16.113], [-2.756, -1.277, 16.093], [-7.412, -5.099, 16.57], [0.015, -0.0, 16.571], [-7.411, -0.001, 16.567], [-7.412, -2.561, 16.581], [-7.413, -7.655, 16.573], [-7.417, 2.552, 16.574], [-5.183, -6.382, 17.012], [-12.615, -6.372, 17.014], [-5.184, -1.274, 17.031], [-9.652, -3.828, 17.038], [-2.221, 1.281, 17.036], [-9.648, 1.268, 17.037], [-16.756, -6.337, 19.566], [-20.083, -3.756, 19.521], [-23.872, -6.398, 19.626], [-23.942, -11.459, 19.638], [-19.909, -8.986, 19.494], [-27.385, -8.932, 19.518], [-15.2, -4.649, 23.61], [-18.93, -2.131, 23.726], [-20.016, -6.464, 23.608], [-20.938, -10.866, 23.643], [-23.711, -3.899, 23.628], [-24.679, -8.34, 23.712], [-17.44, -5.798, 27.504], [-21.156, -3.248, 27.504], [-22.395, -7.498, 27.504], [-23.633, -11.748, 27.504], [-18.679, -10.048, 27.504], [-27.349, -9.198, 27.504], [-14.963, -4.948, 31.253], [-18.679, -2.398, 31.253], [-19.918, -6.648, 31.253], [-21.156, -10.898, 31.253], [-23.633, -4.098, 31.253], [-24.872, -8.348, 31.253]]}, "work_of_adhesion_is_capped": "The calculated work to part is larger than the metal's own work of cohesion, so the work of adhesion is the latter. The work to part is the interface's, and a margin of under about 0.1 J/m² doesn't settle which would break first.", "notes_on_the_results": {"warnings": ["The first layer's atoms have moved sideways against one another by 1.1 Å in rms, so that layer has turned or rearranged under the rest of the film, and the results are for that structure. In PET-MAD this placing takes 0.94 J/m² to part, against a median of 0.94 for all 16."]}, "run_times": ["search of a film's placings with PET-MAD (120 atoms): 56 s on 16 vCPUs (Intel Xeon).", "r²SCAN+rVV10 relaxation of a slab, 5 runs (24 to 120 atoms): 30 to 497 s each on 16 vCPUs (AMD EPYC, Intel Xeon)."]}